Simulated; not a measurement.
{"formula": "K4MgF6", "space_group": "R-3c", "property": "refractive index and optical absorption", "method": {"name": "r²SCAN by independent particles, moved to HSE06's gap, without excitons, local fields, phonons or spin–orbit coupling", "program": "dft", "known_error": "In our tests on 54 crystals with direct gaps over 1.2 eV, it missed the refractive index measured below the gap by 3% on average, while Abbe numbers were about a quarter too high, and absorption near the edge was often only half the measured."}, "notes": ["The onsets rest on HSE06's gap, which is too narrow in such halides, and leave out excitons, which lower a real edge and so take back part of that error. In our tests on five, that gap lay from 1.5 eV under the measured edge of absorption to 0.3 above it.", "The remaining notes are on the crystal's structure and ground state.", "The gap of a halide in r²SCAN is typically 25 to 35% too narrow, by our tests."], "values": {"refractive_index_at_long_wavelengths": 1.39, "electronic_permittivity": 1.93, "refractive_index_at_589_nm": 1.4, "refractive_index_at_589_nm_by_polarisation": {"across c": 1.39, "along c": 1.4}, "birefringence_at_long_wavelengths": 0.005, "birefringence_at_589_nm": 0.005, "abbe_number": 110, "onset_of_direct_absorption_at_1_per_μm_eV": 8.41, "onset_above_band_gap_eV": 0.07, "onset_of_direct_absorption_at_10_per_μm_eV": 9.18, "direct_absorption_at_589_nm_per_μm": 0, "efficiency_of_an_ideal_solar_cell_0.5_μm_thick_by_direct_absorption_percent": 0.0}, "structure": {"cell": {"a": 9.972, "c": 12.529}, "sites": [["K", "6a", 0, 0, 0.25], ["K", "18e", 0.3629, 0, 0.25], ["Mg", "6b", 0, 0, 0], ["F", "36f", 0.0224, 0.1745, 0.4069]], "relaxed_in": "r²SCAN", "starting_structure": "a calculated one from the Alexandria database"}, "ground_state": {"method": "r²SCAN", "program": "dft", "energy_above_hull_meV_per_atom": 27, "magnetic_order": "none"}, "notes_on_the_results": {"notes": ["Every transition is moved up by 1.34 eV, which makes the least direct gap 8.35 eV, as in HSE06. That is also its band gap, to within 0.02 eV.", "The transition across r²SCAN's least direct gap, at Γ, is forbidden or nearly so: its Kane energy 2|p|²/m is under 0.01 eV. The first transition at that point whose mean Kane energy is 1 eV or more lies 0.06 eV higher.", "The polarisations' onsets lie close together: their spread, from where one reaches 1 per μm to where all do, is 0.03 eV.", "Up to 15 eV, the mean ε₂, smoothed by 0.1 eV, has peaks of 0.59 at 11.1 eV, 1.1 at 12.1 eV and 2.1 at 13.4 eV."]}, "run_times": {"this_property": ["HSE06 single point with band energies (22 atoms, 3×3×3 k-mesh, bands at 5 k-points): 20 s on 16 vCPUs (AMD EPYC).", "r²SCAN single point with independent-particle optics (22 atoms, 54 k-points, 172 bands, k·p interpolation between the k-points): 93 s on 4 vCPUs (Intel Xeon).", "r²SCAN single point with independent-particle optics (22 atoms, 54 k-points, 1 k-point for the optics, 54 empty bands): 34 s on 4 vCPUs (Intel Xeon).", "Together these used 14 vCPU-minutes."]}}